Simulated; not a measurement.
{"formula": "C18H42O2OsP2", "space_group": "P-1", "property": "effective masses", "method": {"name": "r²SCAN+rVV10 without spin–orbit coupling or phonons, as the bare bands' conductivity masses, averaged over each edge's carriers at 300 K", "program": "The DFT code and BoltzTraP2 26.3.1"}, "notes": ["A carrier's mass is the harmonic mean over directions.", "The distance to the next band is the least at one k-point, among the states within 0.1 eV of the edge.", "A density-of-states mass gives the effective density of states at 300 K, and can lie under the conductivity mass where a band isn't parabolic.", "Spin–orbit coupling on its heavy atoms can change the masses markedly.", "Values are capped at 50 mₑ. A heavier mass is only rough, and the interpolation's noise can make it far too light.", "Coordinates of k are in the reciprocal axes of the conventional cell.", "The remaining notes are on the crystal's structure and ground state.", "In a crystal of molecules, the gap in r²SCAN+rVV10 was typically 35 to 45% narrower than by G₀W₀ in our tests.", "With spin–orbit coupling a gap in r²SCAN+rVV10 is usually too narrow, so it needn't be nearer the real one than the gap without."], "structure": {"cell": {"a": 7.666, "b": 7.69, "c": 9.132, "alpha": 98.45, "beta": 91.36, "gamma": 100.7}, "sites": [["Os", "1a", 0, 0, 0], ["H", "2i", 0.0623, 0.4363, 0.4006], ["H", "2i", 0.0748, 0.7451, 0.4492], ["H", "2i", 0.0965, 0.0155, 0.641], ["H", "2i", 0.1337, 0.5781, 0.1802], ["H", "2i", 0.1219, 0.5758, 0.9292], ["H", "2i", 0.1572, 0.4351, 0.666], ["H", "2i", 0.1734, 0.1655, 0.4485], ["H", "2i", 0.2428, 0.4026, 0.1054], ["H", "2i", 0.267, 0.8995, 0.426], ["H", "2i", 0.2806, 0.1579, 0.2791], ["H", "2i", 0.2846, 0.712, 0.5108], ["H", "2i", 0.319, 0.407, 0.7948], ["H", "2i", 0.3354, 0.5549, 0.2645], ["H", "2i", 0.354, 0.3371, 0.4266], ["H", "2i", 0.3374, 0.8421, 0.0477], ["H", "2i", 0.374, 0.5678, 0.6754], ["H", "2i", 0.3602, 0.1083, 0.8231], ["H", "2i", 0.4106, 0.1371, 0.6386], ["H", "2i", 0.435, 0.6496, 0.0117], ["H", "2i", 0.4693, 0.956, 0.7131], ["H", "2i", 0.4798, 0.8178, 0.8992], ["C", "2i", 0.1128, 0.3558, 0.3079], ["C", "2i", 0.1882, 0.9235, 0.6524], ["C", "2i", 0.2105, 0.4803, 0.2081], ["C", "2i", 0.216, 0.6465, 0.8592], ["C", "2i", 0.2034, 0.8129, 0.5019], ["C", "2i", 0.2369, 0.2471, 0.3694], ["C", "2i", 0.2687, 0.5069, 0.7409], ["C", "2i", 0.3675, 0.038, 0.7113], ["C", "2i", 0.3762, 0.7463, 0.9601], ["P", "2i", 0.0803, 0.798, 0.7945], ["O", "2i", 0.0063, 0.1658, 0.8879]], "relaxed_in": "r²SCAN+rVV10", "starting_structure": "a measured one from the Crystallography Open Database"}, "values": {"electron_mass_mₑ": "over 50", "electron_masses_by_direction_mₑ": {"at 5° from b": "over 50", "at 6° from the normal to the ab plane": "over 50", "normal to the bc plane": "over 50"}, "electron_density_of_states_mass_mₑ": 20, "effective_density_of_conduction_states_at_300_K_per_cm3": 2.3e+21, "conduction_bottom_at": "zone-boundary point k = (0.5, −0.5, 0)", "distance_to_the_next_conduction_band_eV": 0.5, "hole_mass_mₑ": "over 50", "hole_masses_by_direction_mₑ": {"at 5° from a": "over 50", "at 7° from the normal to the ac plane": "over 50", "at 4° from c": "over 50"}, "hole_density_of_states_mass_mₑ": 20, "effective_density_of_valence_states_at_300_K_per_cm3": 2.3e+21, "valence_top_at": "zone-boundary point k = (0.5, 0, −0.5)", "distance_to_the_next_valence_band_eV": 0.55}, "ground_state": {"method": "r²SCAN+rVV10", "program": "dft", "energy_above_hull_meV_per_atom": 116, "magnetic_order": "none"}, "notes_on_the_results": {"notes": ["Electrons, whose edge lies at the zone-boundary point k = (0.5, −0.5, 0): 78 mₑ at 5° from b, 240 at 6° from the normal to the ab plane and 5300 normal to the bc plane, with a harmonic mean of 180. Their density-of-states mass, with all bands and valleys, is 20.0 mₑ. At the edge's own wavevector, the next band lies 0.53 eV higher. Among the states within 0.1 eV of the edge, that vertical distance falls to about 0.50 eV.", "Holes, whose edge lies at the zone-boundary point k = (0.5, 0, −0.5): 95 mₑ at 5° from a, 310 at 7° from the normal to the ac plane and 2700 at 4° from c, with a harmonic mean of 210. Their density-of-states mass, with all bands and valleys, is 20.2 mₑ. At the edge's own wavevector, the next band lies 0.58 eV lower. Among the states within 0.1 eV of the edge, that vertical distance falls to about 0.55 eV."], "on_the_method": {"known_error": "We have no test on crystals of molecules or on bands as narrow as its electrons' and holes', whose masses depend strongly on the functional, and whose real carriers often hop as small polarons."}}, "run_times": {"this_property": ["r²SCAN+rVV10 single point with band energies, 4 runs (65 atoms, 3×3×3 k-mesh): from 8 s (bands at 40 k-points) to 54 s (bands at 320 k-points) on 16 vCPUs, summing to 1.9 min.", "BoltzTraP2, band interpolation and Boltzmann transport (65 atoms, 2 bands, 61 irreducible k-points): 3 s on 4 vCPUs (AMD EPYC).", "Together these used 30 vCPU-minutes."]}}